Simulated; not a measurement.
{"formula": "La5Au2Bi", "space_group": "I4/mcm", "property": "electric field gradients and quadrupole couplings", "method": {"name": "r²SCAN", "program": "dft", "known_error": "These runs use the DFT code's usual PAW data, as the ground state did."}, "notes": ["Spin–orbit coupling is left out, which can move the gradients at and beside Au and Bi. In our tests it moved some heavy elements' by next to nothing, and Bi's in Bi₂Se₃ by over half.", "The gradients are those of the magnetic state, whose order, uneven filling of the orbitals or slight distortion can give a site a gradient or an asymmetry that the structure's symmetry forbids. Where it makes a site's atoms differ, the largest is given. An NQR line leaves out the hyperfine field of that order, which would split it."], "caution": "Some of these results are doubtful; see the notes after them.", "values": {"sites": {"La1": {"Vzz_1e21_V_per_m2": 4.87, "asymmetry": 0.0, "isotope": "139La", "quadrupole_coupling_size_MHz": 24.2, "highest_NQR_line_MHz": 5.19}, "La2": {"Vzz_1e21_V_per_m2": 4.22, "asymmetry": 0.04, "isotope": "139La", "quadrupole_coupling_size_MHz": 21.0, "highest_NQR_line_MHz": 4.5}, "Au": {"Vzz_1e21_V_per_m2": -6.51, "asymmetry": 0.98, "isotope": "197Au", "quadrupole_coupling_size_MHz": 86.1, "highest_NQR_line_MHz": 49.4}, "Bi": {"Vzz_1e21_V_per_m2": -11.3, "asymmetry": 0.0, "Vzz_axis": "along c (towards a neighbouring La)", "isotope": "209Bi", "quadrupole_coupling_size_MHz": 115, "highest_NQR_line_MHz": 19.2}}}, "structure": {"cell": {"a": 8.535, "c": 13.881}, "sites": [["La", "4c", 0, 0, 0], ["La", "16l", 0.1553, 0.6553, 0.1419], ["Au", "8h", 0.362, 0.862, 0], ["Bi", "4a", 0, 0, 0.25]], "relaxed_in": "r²SCAN", "starting_structure": "a calculated one, made by putting other elements into a structure from the Materials Project or the Crystallography Open Database and relaxing it with the learned potential PET-OMat"}, "ground_state": {"method": "r²SCAN", "program": "dft", "energy_above_hull_meV_per_atom": 30, "magnetic_order": "ferromagnetic"}, "notes_on_the_results": {"notes": ["The gradients are for atoms at rest. Vzz is the tensor's principal value of largest size. A coupling is the size of eQVzz/h, for the isotope's tabulated quadrupole moment Q (Stone, IAEA, INDC(NDS)-0833, 2021, and for Bi arXiv:2503.19488). A site's number counts its element's sites in the structure's order.", "The gradient at Au is less sure than the known error says. Those of linear gold(I) were 11 to 38% too small, and those of square-planar gold(III) up to 1.9 mm/s off, most of all where the measured one is near zero.", "At La1, La2 and Au, a coarser mesh of k-points may change the gradient by up to a quarter, or by 0.04 × 10²¹ V/m² where it is small.", "Where the asymmetry is near 1, Vzz's sign and axis say little.", "The remaining notes are on the crystal's structure and ground state.", "DFT often gives a metal weak moments that the real one lacks, so this one's may not be real."]}, "run_times": {"this_property": ["r²SCAN single point with electric field gradients (16 atoms, 432 k-points, spin-polarised): 3.6 min on 16 vCPUs (Intel Xeon).", "r²SCAN single point with electric field gradients on a coarser k-mesh as a check (16 atoms, 200 k-points, spin-polarised): 5.7 min on 4 vCPUs (Intel Xeon).", "Together these used 81 vCPU-minutes."]}}